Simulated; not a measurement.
{"formula": "Bi2Si3O9", "space_group": "P6_3/m", "property": "surface energy and band edges", "of": {"face": "(0 0 0 1)", "termination": "Bi, with 3 O at 1.27 Å beneath it as cut"}, "method": {"name": "r²SCAN on a slab, with HSE06 for the band edges that are marked so", "program": "dft", "known_error": "In our tests on ten faces, ionisation energies were on average 0.4 eV off in HSE06 and 0.8 in r²SCAN, and up to 1.1 and 1.7 too low (MgO), and seven faces' affinities 0.3 and 0.4 eV off on average, and up to 0.9 and 1.2; the surface energy is untested."}, "notes": ["The cut isn't flat, but goes round some atoms.", "The cut breaks only long contacts, 14.8 Bi–O (2.70 Å) per nm², for the two new faces together.", "The slab is bare and stoichiometric. A learned potential (PET-OMat) chose its cut and starting positions, from which r²SCAN relaxed it, with its middle held. A reconstruction may have been missed.", "The remaining notes are on the crystal's structure and ground state.", "With spin–orbit coupling a gap in r²SCAN is usually too narrow, so it needn't be nearer the real one than the gap without."], "values": {"surface_energy_J_per_m2": 0.47, "ionisation_energy_eV": 4.78, "electron_affinity_eV": 0.48, "ionisation_energy_hse06_eV": 5.31, "electron_affinity_hse06_eV": 0.23, "tensile_surface_stress_averaged_over_directions_N_per_m": -0.8, "outer_atoms_move_out_from_slab_middle_A": {"Bi": -0.23}}, "structure": {"cell": {"a": 6.844, "c": 9.509}, "sites": [["Bi", "4f", "1/3", "2/3", 0.0253], ["Si", "6h", 0.2793, 0.0653, 0.25], ["O", "6h", 0.0565, 0.8102, 0.25], ["O", "12i", 0.0787, 0.6632, 0.6086]], "relaxed_in": "r²SCAN", "starting_structure": "a calculated one from the Materials Project", "slab": {"atoms": 84, "thickness_A": 28.5, "surface_cell": {"a": 6.84, "b": 6.84, "gamma": 120.0}}}, "ground_state": {"method": "r²SCAN", "program": "dft", "energy_above_hull_meV_per_atom": 3, "magnetic_order": "none"}, "notes_on_the_results": {"notes": ["The values leave out spin–orbit coupling, which takes the crystal's gap from 4.30 to 3.99 eV, and can move both band edges.", "The remaining notes are on the crystal's structure and ground state.", "Without spin–orbit coupling, a wide gap in r²SCAN of an oxide of Bi is typically within about 10% of the measured edge of absorption."]}, "run_times": {"this_property": ["The learned potential PET-OMat, first guess at the structure, which DFT may not use (28 atoms): 6 s on 4 vCPUs (AMD EPYC).", "The learned potential PET-OMat, screening and relaxations of candidate slabs, 4 runs: from 2.4 min (at most 128 atoms, 1 face) to 12 min (at most 128 atoms, 9 faces) on 16 vCPUs (AMD EPYC), summing to 25 min.", "r²SCAN relaxation in a fixed cell, 6 runs (cell with vacuum): from 53 s (56 atoms, 9 k-points, 5 steps) to 13 min (112 atoms, 6 k-points, 9 steps) on 16 vCPUs, summing to 25 min.", "r²SCAN single point, 7 runs (cell with vacuum): from 8 s (56 atoms, 9 k-points) to 78 s (112 atoms, 6 k-points) on 16 vCPUs (AMD EPYC), summing to 4.2 min.", "r²SCAN single point, 5 runs: from 5 s (28 atoms, 3×3×3 k-mesh) to 33 s (56 atoms, 4 k-points, cell with vacuum) on 4 vCPUs (AMD EPYC), summing to 71 s.", "r²SCAN single point with band energies, 3 runs (cell with vacuum): from 55 s (84 atoms, 9 k-points, bands at 8 k-points) to 2.8 min (112 atoms, 6 k-points, bands at 17 k-points) on 16 vCPUs (AMD EPYC), summing to 5.6 min.", "r²SCAN single point with band energies, 2 runs (28 atoms, bands at 1 k-point): 6 s (18 k-points) and 6 s (3×3×3 k-mesh) on 4 vCPUs (AMD EPYC).", "HSE06 single point, 3 runs: from 63 s (28 atoms, 18 k-points) to 6.2 min (56 atoms, 4 k-points, cell with vacuum) on 16 vCPUs, summing to 10 min.", "HSE06 single point (84 atoms, 4 k-points, cell with vacuum): 18 min on 32 vCPUs (AMD EPYC).", "Together these used 28 vCPU-hours.", "These runs were for 3 cuts of its faces together."]}}